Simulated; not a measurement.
{"formula": "RhAs3", "space_group": "Im-3", "property": "the elastic constants, and the bulk, shear and Young's moduli", "method": {"name": "small strains, starting from the crystal as relaxed in PBE+D3", "program": "our DFT code", "run_in": "PBE+D3", "as_run": ["Our DFT code strained the relaxed crystal, in PBE+D3."], "in_general": "The cell is strained slightly along each independent direction, its atoms are relaxed, and the elastic constants are read from the stresses, in the ground state's own method and magnetic order. The moduli are Hill's means for a dense polycrystal at 0 K. They say how a perfect crystal gives at first, and nothing of when it yields or breaks. Our DFT code, VASP or ABINIT gives the forces and stresses, and our own scripts fit the constants to them. Outside our DFT code they also relax the atoms, and they correct VASP's stress for its cutoff."}, "notes": ["Our DFT code strained the relaxed crystal, in PBE+D3."], "structure": {"cell": {"a": 8.473}, "sites": [["Rh", "8c", 0.25, 0.25, 0.25], ["As", "24g", 0, 0.1464, 0.3484]], "relaxed_in": "PBE+D3", "starting_structure": "a measured one from the Crystallography Open Database"}, "values": {"bulk_modulus_in_GPa": 127, "shear_modulus_in_GPa": 77, "Young's_modulus_in_GPa": 192}, "notes_on_the_results": {"notes": ["Elastic constants in GPa (atoms relaxed under strains of about 2%): C₁₁ = 239, C₁₂ = 71.5, C₄₄ = 72.6.", "A polycrystal, by Hill's mean: bulk modulus 127 GPa, shear modulus 77.0 GPa, Young's modulus 192 GPa, Poisson's ratio 0.25."]}, "run_times": {"this_calculation": ["Our DFT code, PBE+D3 relaxation in a fixed cell for the elastic constants, 2 runs (16 atoms, 9×9×9 k-mesh): 88 s (5 steps) and 2.6 min (4 steps) on 16 vCPUs."]}}